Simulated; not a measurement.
{"formula": "Na5AtBr4", "space_group": "C2/m", "property": "effective masses", "method": {"name": "r²SCAN+rVV10 without spin–orbit coupling or phonons, as the bare bands' conductivity masses, averaged over each edge's carriers at 300 K", "program": "The DFT code and BoltzTraP2 26.3.1", "known_error": "Without spin–orbit coupling, masses in compounds of Tl, Pb, Bi, Po or At can be far off, and in our tests on two lead chalcogenides were about four times the measured ones or more."}, "notes": ["A carrier's mass is the harmonic mean over directions.", "The distance to the next band is the least at one k-point, among the states within 0.1 eV of the edge.", "Spin–orbit coupling on its heavy atoms can change the masses markedly.", "Values are capped at 50 mₑ. A heavier mass is only rough, and the interpolation's noise can make it far too light.", "Coordinates of k are in the reciprocal axes of the conventional cell.", "The remaining notes are on the crystal's structure and ground state.", "Nearly all the compounds of At from which the hull is built are copies of like elements' compounds, so a missing competing phase is likelier than usual.", "Spin–orbit coupling, left out unless a result names it, is strong in At. In our r²SCAN tests it raised four astatides' formation energies by 0.2 eV per At atom, lowered KAtF₄'s by as much, and narrowed the astatides' gaps by up to 0.9 eV.", "The gap in r²SCAN+rVV10 is typically 20 to 30% too narrow, by our tests.", "With spin–orbit coupling a gap in r²SCAN+rVV10 is usually too narrow, so it needn't be nearer the real one than the gap without."], "caution": "Some of these results are doubtful; see the notes after them.", "structure": {"cell": {"a": 14.153, "b": 4.281, "c": 10.486, "beta": 119.34}, "sites": [["Na", "2a", 0, 0, 0], ["Na", "4i", 0.2059, 0, 0.8152], ["Na", "4i", 0.3899, 0, 0.612], ["At", "2c", 0, 0, 0.5], ["Br", "4i", 0.2006, 0, 0.2927], ["Br", "4i", 0.4014, 0, 0.0969]], "relaxed_in": "r²SCAN+rVV10", "starting_structure": "a guess, made by putting other elements into another crystal's structure, with its cell estimated from like compounds, by learned potentials and a fit to DFT's volumes"}, "values": {"electron_mass_mₑ": 0.3, "electron_density_of_states_mass_mₑ": 0.3, "effective_density_of_conduction_states_at_300_K_per_cm3": 4.1e+18, "conduction_bottom_at": "Γ", "distance_to_the_next_conduction_band_eV": 2.09, "hole_mass_mₑ": 0.97, "hole_masses_by_direction_mₑ": {"along b": 0.32, "at 9° from a": "over 50", "at 9° from the normal to the ab plane": "over 50"}, "hole_density_of_states_mass_mₑ": 4.8, "effective_density_of_valence_states_at_300_K_per_cm3": 2.6e+20, "valence_top_at": "zone-boundary point k = (1, 0, −0.5)", "distance_to_the_next_valence_band_eV": 0.64}, "ground_state": {"method": "r²SCAN+rVV10", "program": "dft", "energy_above_hull_meV_per_atom": 17, "magnetic_order": "none"}, "notes_on_the_results": {"notes": ["Holes, whose edge lies at the zone-boundary point k = (1, 0, −0.5): 0.32 mₑ along b, 140 at 9° from a and 270 at 9° from the normal to the ab plane, with a harmonic mean of 0.97. Their density-of-states mass, with all bands and valleys, is 4.76 mₑ. At the edge's own wavevector, the next band lies 0.80 eV lower. Among the states within 0.1 eV of the edge, that vertical distance falls to about 0.64 eV.", "With spin–orbit coupling the valence top is at Γ, so the holes' masses may differ from these."]}, "run_times": {"this_property": ["r²SCAN+rVV10 single point with band energies, 6 runs (10 atoms, 36 k-points): from 13 s (bands at 58 k-points) to 27 s (bands at 320 k-points) on 16 vCPUs (Intel Xeon), summing to 1.9 min.", "BoltzTraP2, band interpolation and Boltzmann transport (10 atoms, 2 bands, 514 irreducible k-points): 20 s on 4 vCPUs (Intel Xeon).", "Together these used 31 vCPU-minutes."]}}